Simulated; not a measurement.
{"material": "amorphous Ti₀.₈Al₀.₂O₁.₉ on 3C-SiC", "family": "amorphous insulators on silicon, germanium and other cubic channels", "design": {"channel": "3C-SiC", "host": "Ti", "guest": "Al", "share": 0.2, "nitrogen": 0}, "what": "one cell of amorphous Ti₀.₈Al₀.₂O₁.₉", "formula": "Al8Ti32O76", "method": "Quenched from the melt with the learned potential PET-MAD, which also gave the vibrations, and relaxed with its cell in r²SCAN (our DFT code). The gap with vibrations is from one snapshot, so its difference from the gap at rest is noisy. A gap is at Γ. It passes over one filled level for every 20 anions, and up to as many empty ones that are spread over fewer than ten atoms. Our DFT code is version 0.2.0, and VASP is version 6.6.1, in our patched build r10. PET-MAD gives forces in two ways, as the gradient of its energy and by a quicker direct prediction, which needn't agree with it. This cell was quenched with the gradient, and the glasses in the method's own check against measurements with the direct forces. The optical permittivity is from r²SCAN in VASP.", "check_against_measurements": {"summary": "This method failed its check, against internal photoemission from one group on 12 channels and photoemission from seven groups on silicon. Between channels, a change in the insulator's conduction edge over the channel's valence edge was 0.68 eV off (root mean square), where 0.5 was allowed and predicting no change gives 0.70. A change of insulator was 0.69 eV off for electrons, against 0.64, and 0.87 for holes, against 0.92. Without silica, both were about twice as far off as predicting no change. Against internal photoemission, the conduction edges of insulators other than silica lay 0.5 eV too low on silicon, on average, and 0.5 eV too high on germanium. Barriers for holes were 0.7 eV too high on average, and Al₂O₃'s and HfO₂'s on silicon 0.9 to 2.3 eV too high. Nine of the alloy channels weren't compared, SiGe among them. The channel's gap, which the barrier for electrons subtracts, is unchecked, as are the density, the permittivity and the bonds.", "properties": {}}, "caveats": ["By our own rule, a cell is partly crystallised if its cations' strongest Bragg peak is over half a perfect crystal's. Glassy ones have 0.15 to 0.4 of it, and some lie between.", "The hybrid's gaps of these glasses can miss those of real films by about 2 eV either way. Silica's is 9.9 eV against a measured 8.9 (Afanas'ev and Stesmans, 2000)."], "quench_ps": 14.7, "partly_crystallised": false, "density_g_cm3": 3.261, "optical_permittivity_zz": 4.29, "gap_ev": {"r2scan": 3.328, "hse06": 4.547, "dielectric_dependent_pbe0": 5.149, "dielectric_dependent_pbe0_with_vibrations": 4.907}, "cations": {"Al": {"anions_around": 4.5, "median_bond_angstrom": 1.806}, "Ti": {"anions_around": 5.406, "median_bond_angstrom": 1.925}}, "largest_force_left_ev_angstrom": 0.044, "structure_from_learned_potential": {"lattice_angstrom": [[11.51, 0.0, 0.0], [0.0, 11.51, 0.0], [0.0, 0.0, 11.51]], "sites_fractional": [["O", 0.9433, 0.5385, 0.473], ["Al", 0.6256, 0.1315, 0.6797], ["O", 0.3496, 0.6105, 0.2452], ["O", 0.4615, 0.2449, 0.2206], ["Ti", 0.0987, 0.0468, 0.5504], ["O", 0.1193, 0.6251, 0.1421], ["Ti", 0.8752, 0.7564, 0.3822], ["O", 0.6538, 0.8804, 0.1769], ["Ti", 0.5712, 0.9297, 0.8159], ["O", 0.4998, 0.4224, 0.8238], ["O", 0.9593, 0.7877, 0.5296], ["Ti", 0.1886, 0.6512, 0.277], ["O", 0.1038, 0.392, 0.0581], ["Ti", 0.7306, 0.0067, 0.2429], ["O", 0.4112, 0.0999, 0.4134], ["O", 0.9586, 0.969, 0.9193], ["Ti", 0.6868, 0.6693, 0.7466], ["Ti", 0.4897, 0.1025, 0.2774], ["O", 0.4246, 0.9777, 0.2052], ["Ti", 0.4249, 0.1122, 0.9003], ["O", 0.1669, 0.9039, 0.5896], ["O", 0.2261, 0.1483, 0.5535], ["O", 0.2827, 0.1652, 0.884], ["O", 0.3085, 0.7524, 0.7178], ["O", 0.1437, 0.3425, 0.7911], ["Ti", 0.5134, 0.989, 0.5113], ["O", 0.6677, 0.5765, 0.8801], ["O", 0.1773, 0.9905, 0.7909], ["Ti", 0.0963, 0.5202, 0.5171], ["O", 0.2898, 0.3965, 0.2282], ["O", 0.659, 0.5586, 0.1173], ["Ti", 0.8478, 0.3483, 0.01], ["O", 0.7014, 0.9809, 0.9085], ["O", 0.299, 0.5379, 0.7199], ["O", 0.4648, 0.475, 0.067], ["O", 0.803, 0.7888, 0.7563], ["O", 0.4952, 0.9817, 0.979], ["Ti", 0.9379, 0.8241, 0.6808], ["Ti", 0.585, 0.4673, 0.9518], ["O", 0.1179, 0.5837, 0.9019], ["O", 0.3072, 0.3804, 0.944], ["Ti", 0.5118, 0.8897, 0.1108], ["Ti", 0.8234, 0.9016, 0.9689], ["O", 0.3699, 0.3435, 0.4523], ["Al", 0.9678, 0.0319, 0.3294], ["Al", 0.1781, 0.267, 0.6531], ["Ti", 0.8943, 0.2189, 0.5795], ["O", 0.8619, 0.9103, 0.3253], ["O", 0.0551, 0.1631, 0.9382], ["O", 0.9049, 0.5161, 0.0569], ["O", 0.6924, 0.5035, 0.454], ["Al", 0.3358, 0.6401, 0.6066], ["O", 0.9054, 0.3633, 0.6546], ["O", 0.9703, 0.1171, 0.47], ["Ti", 0.0435, 0.0551, 0.8079], ["Al", 0.1531, 0.3341, 0.1941], ["O", 0.5166, 0.4547, 0.2926], ["O", 0.5786, 0.7837, 0.8272], ["O", 0.5774, 0.1451, 0.8259], ["O", 0.8379, 0.9877, 0.1007], ["Al", 0.3783, 0.2106, 0.5313], ["Ti", 0.2941, 0.9073, 0.7015], ["O", 0.7838, 0.5633, 0.6679], ["Ti", 0.6562, 0.1611, 0.9861], ["Ti", 0.8238, 0.4725, 0.5485], ["O", 0.9664, 0.9813, 0.6768], ["O", 0.0576, 0.7693, 0.7662], ["O", 0.0446, 0.7174, 0.3479], ["O", 0.9236, 0.2581, 0.1185], ["O", 0.5168, 0.1629, 0.5821], ["O", 0.8213, 0.7528, 0.0178], ["O", 0.7775, 0.3922, 0.2432], ["O", 0.9234, 0.3791, 0.8835], ["Ti", 0.9551, 0.1033, 0.0627], ["Ti", 0.3863, 0.327, 0.1114], ["O", 0.3826, 0.9426, 0.5753], ["O", 0.5851, 0.6548, 0.3044], ["O", 0.8433, 0.1297, 0.2896], ["O", 0.4107, 0.9811, 0.7894], ["O", 0.1835, 0.6608, 0.5626], ["Ti", 0.3485, 0.4033, 0.7894], ["O", 0.0407, 0.3202, 0.295], ["Ti", 0.8858, 0.2881, 0.2959], ["Al", 0.0064, 0.4112, 0.7612], ["O", 0.3346, 0.2891, 0.6756], ["Ti", 0.1328, 0.809, 0.4534], ["O", 0.2387, 0.2317, 0.104], ["Ti", 0.149, 0.6417, 0.7634], ["O", 0.6438, 0.1094, 0.1388], ["O", 0.4806, 0.2215, 0.0035], ["O", 0.4695, 0.7401, 0.0887], ["O", 0.8264, 0.6504, 0.262], ["Ti", 0.3681, 0.4711, 0.372], ["O", 0.1283, 0.3763, 0.5564], ["O", 0.4162, 0.5939, 0.4849], ["Ti", 0.8017, 0.6275, 0.1096], ["O", 0.7448, 0.736, 0.4623], ["O", 0.6814, 0.3428, 0.9906], ["O", 0.8088, 0.1793, 0.9638], ["O", 0.0327, 0.062, 0.1868], ["Ti", 0.4873, 0.6097, 0.1752], ["O", 0.6207, 0.0413, 0.3596], ["O", 0.0889, 0.9625, 0.4032], ["Al", 0.0614, 0.5364, 0.0353], ["O", 0.0468, 0.1738, 0.6761], ["O", 0.5375, 0.8413, 0.4545], ["Ti", 0.6677, 0.5013, 0.2997], ["O", 0.5795, 0.6701, 0.63], ["O", 0.7675, 0.1678, 0.6464], ["O", 0.0469, 0.5418, 0.69], ["Ti", 0.1818, 0.2742, 0.9548], ["O", 0.1937, 0.5256, 0.3819], ["O", 0.2489, 0.7818, 0.3582], ["Ti", 0.5874, 0.6965, 0.4689], ["O", 0.8418, 0.3119, 0.4567], ["O", 0.6094, 0.9764, 0.6573]]}, "structure_after_r2scan": {"lattice_angstrom": [[11.303, -0.023, 0.108], [-0.023, 11.626, 0.191], [0.108, 0.191, 11.49]], "sites_fractional": [["O", 0.9393, 0.546, 0.4822], ["Al", 0.6273, 0.1281, 0.6821], ["O", 0.347, 0.6116, 0.2369], ["O", 0.46, 0.2474, 0.2209], ["Ti", 0.0997, 0.044, 0.5552], ["O", 0.1131, 0.6263, 0.1424], ["Ti", 0.8734, 0.753, 0.3889], ["O", 0.6609, 0.8824, 0.1743], ["Ti", 0.5725, 0.9208, 0.8165], ["O", 0.5092, 0.4179, 0.8143], ["O", 0.9582, 0.7892, 0.531], ["Ti", 0.1856, 0.6544, 0.2748], ["O", 0.106, 0.3928, 0.0547], ["Ti", 0.7343, 0.0048, 0.2505], ["O", 0.4135, 0.0999, 0.4159], ["O", 0.962, 0.9665, 0.9281], ["Ti", 0.6649, 0.6646, 0.7346], ["Ti", 0.4916, 0.1047, 0.2748], ["O", 0.4243, 0.9821, 0.2074], ["Ti", 0.4275, 0.1089, 0.9001], ["O", 0.1689, 0.9009, 0.5923], ["O", 0.2272, 0.1489, 0.555], ["O", 0.2847, 0.1658, 0.8852], ["O", 0.3065, 0.7489, 0.7229], ["O", 0.1458, 0.3405, 0.7889], ["Ti", 0.5168, 0.9906, 0.5114], ["O", 0.6628, 0.5857, 0.8792], ["O", 0.1755, 0.995, 0.7884], ["Ti", 0.0976, 0.5275, 0.5226], ["O", 0.2868, 0.3987, 0.2229], ["O", 0.6647, 0.5649, 0.1184], ["Ti", 0.8502, 0.3531, 0.014], ["O", 0.7145, 0.9489, 0.8942], ["O", 0.3088, 0.5343, 0.7147], ["O", 0.4649, 0.4818, 0.0578], ["O", 0.7864, 0.7714, 0.7293], ["O", 0.5097, 0.9834, 0.9818], ["Ti", 0.9318, 0.8229, 0.6804], ["Ti", 0.5826, 0.4681, 0.9429], ["O", 0.1317, 0.5871, 0.9011], ["O", 0.3118, 0.3787, 0.9395], ["Ti", 0.5142, 0.893, 0.1158], ["Ti", 0.8265, 0.9018, 0.9886], ["O", 0.3701, 0.3431, 0.4481], ["Al", 0.9705, 0.0334, 0.3353], ["Al", 0.1797, 0.2672, 0.6508], ["Ti", 0.8979, 0.2213, 0.5804], ["O", 0.8618, 0.9097, 0.3316], ["O", 0.0552, 0.1639, 0.9373], ["O", 0.9096, 0.5139, 0.057], ["O", 0.6856, 0.4964, 0.4486], ["Al", 0.3673, 0.6417, 0.613], ["O", 0.9016, 0.3644, 0.6551], ["O", 0.9744, 0.1196, 0.4715], ["Ti", 0.0384, 0.0551, 0.8104], ["Al", 0.1508, 0.3324, 0.1919], ["O", 0.5139, 0.4575, 0.2809], ["O", 0.5583, 0.7762, 0.8156], ["O", 0.585, 0.1433, 0.8302], ["O", 0.8396, 0.9979, 0.1104], ["Al", 0.3818, 0.2106, 0.5288], ["Ti", 0.293, 0.9043, 0.7075], ["O", 0.7508, 0.5488, 0.6631], ["Ti", 0.6504, 0.1773, 0.9958], ["Ti", 0.815, 0.4692, 0.5474], ["O", 0.9654, 0.9799, 0.68], ["O", 0.0509, 0.7652, 0.7658], ["O", 0.0453, 0.7181, 0.353], ["O", 0.926, 0.2588, 0.1212], ["O", 0.5203, 0.1609, 0.5821], ["O", 0.8397, 0.75, 0.0215], ["O", 0.7773, 0.3918, 0.2401], ["O", 0.9231, 0.3832, 0.8829], ["Ti", 0.9589, 0.1086, 0.0685], ["Ti", 0.3847, 0.3299, 0.1101], ["O", 0.3855, 0.9424, 0.5836], ["O", 0.5817, 0.658, 0.299], ["O", 0.842, 0.1288, 0.2961], ["O", 0.4095, 0.9794, 0.7986], ["O", 0.1913, 0.6633, 0.5627], ["Ti", 0.3533, 0.3993, 0.7828], ["O", 0.0401, 0.3197, 0.2981], ["Ti", 0.8839, 0.2868, 0.2987], ["Al", 0.0071, 0.4097, 0.7566], ["O", 0.3383, 0.2874, 0.6716], ["Ti", 0.1389, 0.8081, 0.4551], ["O", 0.2386, 0.2325, 0.1049], ["Ti", 0.1544, 0.6461, 0.7587], ["O", 0.6407, 0.1142, 0.1472], ["O", 0.4786, 0.2223, 0.0029], ["O", 0.4732, 0.747, 0.0844], ["O", 0.8288, 0.6482, 0.2688], ["Ti", 0.3637, 0.473, 0.3679], ["O", 0.1261, 0.3806, 0.5591], ["O", 0.4127, 0.5918, 0.4709], ["Ti", 0.8124, 0.6266, 0.1156], ["O", 0.7374, 0.7276, 0.4686], ["O", 0.6807, 0.3479, 0.9972], ["O", 0.8064, 0.1819, 0.9682], ["O", 0.0389, 0.0673, 0.1925], ["Ti", 0.4888, 0.6125, 0.1668], ["O", 0.6214, 0.039, 0.3643], ["O", 0.0909, 0.9628, 0.409], ["Al", 0.0683, 0.5379, 0.033], ["O", 0.0446, 0.1754, 0.6773], ["O", 0.5313, 0.8421, 0.4504], ["Ti", 0.6667, 0.5007, 0.2948], ["O", 0.5343, 0.6654, 0.626], ["O", 0.7726, 0.1624, 0.6492], ["O", 0.0491, 0.5433, 0.6927], ["Ti", 0.1826, 0.2753, 0.9525], ["O", 0.1915, 0.5279, 0.3805], ["O", 0.2511, 0.7846, 0.3511], ["Ti", 0.5747, 0.6966, 0.4577], ["O", 0.8393, 0.3138, 0.4575], ["O", 0.6107, 0.9761, 0.6582]]}, "run_times": ["r²SCAN and HSE06 on the channel's crystal in our DFT code (8 atoms): 9 s on 16 vCPUs (AMD EPYC).", "melt and quench of the insulator on the channel with PET-MAD, 10 runs (237 atoms): 844 to 1,895 s each on 16 vCPUs (AMD EPYC, Intel Xeon).", "r²SCAN relaxation of the stack in our DFT code, 10 runs (237 atoms): 111 to 315 s each on 16 vCPUs (AMD EPYC, Intel Xeon).", "melt, quench and vibrations of the glass with PET-MAD, on its energy's gradient, 6 runs (116 atoms): 3,878 to 4,154 s each on 4 vCPUs (AMD EPYC).", "r²SCAN relaxation of the glass in our DFT code, 6 runs (116 atoms): 166 to 371 s each on 16 vCPUs (AMD EPYC).", "levels of the glass in our DFT code, once with HSE06 and twice with dielectric-dependent PBE0, 6 runs (116 atoms): 384 to 989 s each on 16 vCPUs (AMD EPYC, Intel Xeon)."]}